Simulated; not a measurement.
{"formula": "Sn6Te5Se", "space_group": "C2/m", "property": "Bader charges", "method": {"name": "r²SCAN+rVV10, with Bader's analysis of the density", "program": "our DFT code", "known_error": "In our tests on over 100 crystals, our DFT code's and VASP's mean charges of an element differed by 0.01 e in the median, and by about 0.3 e at most, in perchlorates, where our DFT code's match a calculation with all the electrons."}, "notes": ["A Bader charge is not an oxidation state: in a salt it's usually smaller, and in an alloy it also counts how the atoms share the space.", "Our own script averages the atoms' charges, and gives any maximum of the density on a bond between two like atoms of a non-metal or metalloid to those atoms.", "Electrons between the atoms, as in an electride, count as an atom's unless the density has a maximum there.", "The values leave out spin–orbit coupling.", "The remaining notes are on the crystal's structure and ground state.", "The ground state's two gaps alone don't show whether spin–orbit coupling has inverted the bands."], "caution": "The crystal's structure or ground state is in some doubt; see the notes after the results.", "structure": {"cell": {"a": 7.679, "b": 13.32, "c": 7.684, "beta": 109.54}, "sites": [["Sn", "4i", 0.2588, 0, 0.7448], ["Sn", "8j", 0.2429, 0.3384, 0.7441], ["Te", "2a", 0, 0, 0], ["Te", "4g", 0, 0.3278, 0], ["Te", "4h", 0, 0.1654, 0.5], ["Se", "2d", 0, 0.5, 0.5]], "relaxed_in": "r²SCAN+rVV10", "starting_structure": "a calculated one from the Alexandria database"}, "values": {"mean_charges_e": {"Sn": 0.72, "Te": -0.69, "Se": -0.89}, "mean_basin_volumes_Å3": {"Sn": 25.5, "Te": 37.2, "Se": 31.4}}, "ground_state": {"method": "r²SCAN+rVV10", "program": "our DFT code", "energy_above_hull_meV_per_atom": 15, "magnetic_order": "none"}, "notes_on_the_results": {"notes": ["The remaining notes are on the crystal's structure and ground state.", "The ground state's bands, in r²SCAN+rVV10, touch or overlap only slightly, and that functional can close a real gap."]}, "run_times": {"this_property": ["Our DFT code, r²SCAN+rVV10 single point with Bader charges (12 atoms, 294 k-points): 23 s on 16 vCPUs (AMD EPYC)."]}}